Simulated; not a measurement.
{"formula": "BiCoO(AsO4)", "space_group": "P-1", "property": "effective masses", "method": {"name": "r²SCAN+U without spin–orbit coupling or phonons, as the bare bands' conductivity masses, averaged over each edge's carriers at 300 K", "program": "The DFT code and BoltzTraP2 26.3.1"}, "notes": ["A carrier's mass is the harmonic mean over directions.", "The distance to the next band is the least at one k-point, among the states within 0.1 eV of the edge.", "Spin–orbit coupling on its heavy atoms can change the masses markedly.", "The moments are held in their order, which a real crystal may have lost at 300 K. Another order, even of nearly the same energy, can halve or double a heavy mass.", "These masses can depend strongly on the U, and with the same U two codes differed by a quarter in one of our tests. Real carriers in such a crystal may hop as small polarons, which are left out.", "The remaining notes are on the crystal's structure and ground state.", "In our tests on oxides, the gap in r²SCAN with a U missed measured ones by 0.5 eV on average, and was about as often too wide as too narrow.", "With spin–orbit coupling a gap in r²SCAN+U is usually too narrow, so it needn't be nearer the real one than the gap without.", "r²SCAN+U can choose the wrong magnetic order, or give one to a crystal that really has none."], "caution": "Some of these results are doubtful; see the notes after them.", "values": {"electron_mass_mₑ": 1.4, "electron_masses_by_direction_mₑ": {"at 8° from a": 0.99, "at 13° from the normal to the ab plane": 1.4, "at 13° from the normal to the ac plane": 2.9}, "electron_density_of_states_mass_mₑ": 2.2, "effective_density_of_conduction_states_at_300_K_per_cm3": 8.1e+19, "distance_to_the_next_conduction_band_of_its_spin_eV": 0.14, "hole_mass_mₑ": 7.0, "hole_masses_by_direction_mₑ": {"at 13° from b": 4.5, "at 30° from a": 8.4, "at 24° from the normal to the ab plane": 12}, "hole_density_of_states_mass_mₑ": 5.6, "effective_density_of_valence_states_at_300_K_per_cm3": 3.4e+20, "distance_to_the_next_valence_band_of_its_spin_eV": 0.01}, "structure": {"cell": {"a": 5.268, "b": 6.842, "c": 6.867, "alpha": 110.15, "beta": 108.15, "gamma": 96.37}, "sites": [["Bi", "2i", 0.0898, 0.2612, 0.0279], ["Co", "2i", 0.3346, 0.8721, 0.7293], ["As", "2i", 0.3452, 0.3163, 0.6113], ["O", "2i", 0.0854, 0.2781, 0.3715], ["O", "2i", 0.2279, 0.1579, 0.7243], ["O", "2i", 0.2687, 1.0045, 0.0453], ["O", "2i", 0.3676, 0.7443, 0.4239], ["O", "2i", 0.4267, 0.5796, 0.7904]], "relaxed_in": "r²SCAN+U (U = 2.3 eV on Co)", "starting_structure": "a calculated one from the Materials Project"}, "ground_state": {"method": "r²SCAN+U", "program": "dft", "energy_above_hull_meV_per_atom": 0, "magnetic_order": "antiferromagnetic"}, "notes_on_the_results": {"notes": ["The magnetic cell is twice as large as the crystal's primitive cell. That folds the bands, so the next band can be the same one, brought from another wavevector.", "The remaining notes are on the crystal's structure and ground state.", "The ground state's band edges weren't searched for again with spin–orbit coupling, so its gap with that may be too wide."], "on_the_method": {"known_error": "We have no test on magnets or on bands as narrow as its holes', whose masses depend strongly on the functional and the U, and whose real carriers often hop as small polarons."}}, "run_times": {"this_property": ["r²SCAN+U single point with band energies, 6 runs (32 atoms, 105 k-points, spin-polarised): from 96 s (bands at 1 k-point) to 3.5 min (bands at 297 k-points) on 16 vCPUs (AMD EPYC), summing to 16 min.", "BoltzTraP2, band interpolation and Boltzmann transport (32 atoms, 20 bands, 594 irreducible k-points): 9 s on 4 vCPUs (AMD EPYC).", "Together these used 4.2 vCPU-hours."]}}